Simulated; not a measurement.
{"formula": "Cs3NaBe2Cl8", "space_group": "P-3m1", "property": "electric field gradients and quadrupole couplings", "method": {"name": "r²SCAN+rVV10", "program": "dft", "known_error": "In our tests on 74 crystals, 83 quadrupole couplings of various elements lay typically 10% from the measured ones, and within 25% four times in five, though small ones can be far off."}, "notes": ["The gradients are for atoms at rest. Vzz is the tensor's principal value of largest size. A coupling is the size of eQVzz/h, for the isotope's tabulated quadrupole moment Q (Stone, IAEA, INDC(NDS)-0833, 2021). A site's number counts its element's sites in the structure's order.", "The remaining notes are on the crystal's structure and ground state.", "The gap of a halide in r²SCAN+rVV10 is typically 25 to 35% too narrow, by our tests."], "values": {"sites": {"Cs1": {"Vzz_1e21_V_per_m2": -3.42, "asymmetry": 0.0, "isotope": "133Cs", "quadrupole_coupling_size_MHz": 0.284, "highest_NQR_line_MHz": 0.061}, "Cs2": {"Vzz_1e21_V_per_m2": 1.19, "asymmetry": 0.0, "isotope": "133Cs", "quadrupole_coupling_size_MHz": 0.098, "highest_NQR_line_MHz": 0.021}, "Na": {"Vzz_1e21_V_per_m2": -0.07, "asymmetry": 0.0, "isotope": "23Na", "quadrupole_coupling_size_MHz": 0.176, "highest_NQR_line_MHz": 0.088}, "Be": {"Vzz_1e21_V_per_m2": -0.23, "asymmetry": 0.0, "isotope": "9Be", "quadrupole_coupling_size_MHz": 0.295, "highest_NQR_line_MHz": 0.147}, "Cl1": {"Vzz_1e21_V_per_m2": 9.49, "asymmetry": 0.0, "Vzz_axis": "along c (towards a neighbouring Be)", "isotope": "35Cl", "quadrupole_coupling_size_MHz": 18.7, "highest_NQR_line_MHz": 9.37}, "Cl2": {"Vzz_1e21_V_per_m2": 8.72, "asymmetry": 0.03, "Vzz_axis": "towards a neighbouring Be", "isotope": "35Cl", "quadrupole_coupling_size_MHz": 17.2, "highest_NQR_line_MHz": 8.61}}}, "structure": {"cell": {"a": 7.037, "c": 9.193}, "sites": [["Cs", "1a", 0, 0, 0], ["Cs", "2d", "1/3", "2/3", 0.347], ["Na", "1b", 0, 0, 0.5], ["Be", "2d", "1/3", "2/3", 0.7677], ["Cl", "2d", "1/3", "2/3", 0.9818], ["Cl", "6i", 0.1767, 0.8233, 0.6851]], "relaxed_in": "r²SCAN+rVV10", "starting_structure": "a calculated one, made by putting other elements into a structure from the Materials Project or the Crystallography Open Database and relaxing it with the learned potential PET-OMat"}, "ground_state": {"method": "r²SCAN+rVV10", "program": "dft", "energy_above_hull_meV_per_atom": 11, "magnetic_order": "none"}, "notes_on_the_results": {"notes": ["By Löwdin's projections, Cl1's p orbital along the axis of Vzz holds 1.68 electrons, and the two across it 1.87 each on average; Cl2's p orbital along the axis of Vzz holds 1.72 electrons, and the two across it 1.86 each on average. These counts move charge from anions to cations, so they compare only between sites with like neighbours, and to about 0.03 electron. In our tests an imbalance of under 0.2 electron followed the gradient poorly."]}, "run_times": {"this_property": ["r²SCAN+rVV10 single point with electric field gradients (14 atoms, 108 k-points): 24 s on 4 vCPUs (Intel Xeon).", "r²SCAN+rVV10 single point (14 atoms, 108 k-points): 26 s on 4 vCPUs (Intel Xeon).", "Together these used 3.3 vCPU-minutes."]}}